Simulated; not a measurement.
{"formula": "YHf3Al8", "space_group": "R3m", "property": "relaxed structure and formation energy", "method": {"name": "r²SCAN", "program": "dft", "known_error": "On alloys and other crystals with few anions or none in our tests, it missed measured formation enthalpies by 0.05 eV per atom and volumes by 1.5% on average. Its competing phases and elements may have used any of our builds. Put on one zero, their energies agreed within 0.13 meV per atom in nine of ten, but about one magnetic run in fifty ended in another state."}, "notes": ["A learned potential took the relaxation's first steps, and DFT finished it. No distortion of lower symmetry was looked for, except any that an order of spins or orbitals brings, so the crystal may be unstable against one.", "The values with spin–orbit coupling rest on a further run, with no atom moved. All the others leave it out.", "The hull is built from a list of measured and predicted phases of these elements, in the same method. Most of those were relaxed by a learned potential and then loosely by DFT, which in a few left the potential's cell as it was.", "In our tests the cohesive energies of 22 transition metals missed by 0.4 eV per atom on average, and a compound carries its elements' errors in proportion.", "The states at the Fermi level are averaged over about 0.1 eV.", "A label such as Hf1 counts that element's sites, in the structure's order.", "The formation energy is relative to hcp Y (ferromagnetic in r²SCAN, unlike the real metal; the moments lower that metal by about 40 meV per Y atom), hcp Hf and fcc Al.", "Our list of phases has no other structure of this formula, so none was compared."], "values": {"formation_energy_eV_per_atom": -0.5, "energy_above_hull_meV_per_atom": 30, "cohesive_energy_eV_per_atom": 4.83, "band_gap_eV": 0.0, "states_at_fermi_level_per_eV_per_atom": 0.36, "unenhanced_sommerfeld_coefficient_mJ_per_K2_per_mol_of_atoms": 0.85, "density_g_per_cm3": 6.52, "volume_Å3_per_atom": 17.83, "magnetic_order": "none", "formation_energy_with_spin_orbit_eV_per_atom": -0.499, "band_gap_with_spin_orbit_eV": 0.0, "states_at_fermi_level_with_spin_orbit_per_eV_per_atom": 0.35, "dimensions_of_bonding": 3, "is_polar": true, "nearest_neighbours_Å": {"Al–Al": 2.63, "Hf–Al": 3.06, "Y–Al": 3.12}, "neighbours": {"Y": "12 Al (3 at 3.12, 6 at 3.15 and 3 at 3.17 Å) and 4 Hf (3 at 3.28 and 1 at 3.31 Å)", "Hf1": "12 Al (3 at 3.06 and 9 at 3.12 Å), 3 Hf at 3.25 Å and 1 Y at 3.31 Å", "Hf2": "12 Al (6 at 3.09, 3 at 3.10 and 3 at 3.12 Å) and 4 Hf (1 at 3.18 and 3 at 3.25 Å)", "Hf3": "12 Al (6 at 3.11, 3 at 3.13 and 3 at 3.24 Å), 1 Hf at 3.18 Å and 3 Y at 3.28 Å", "Al1": "6 Al (3 at 2.68 and 3 at 2.72 Å), 3 Y at 3.12 Å and 3 Hf at 3.13 Å [icosahedron]", "Al2": "6 Al at 2.63 Å and 6 Hf at 3.12 Å [icosahedron]", "Al3": "6 Al at 2.63 to 2.72 Å, 4 Hf (1 at 3.10, 2 at 3.12 and 1 at 3.24 Å) and 2 Y at 3.15 Å [icosahedron]", "Al4": "6 Al (1 at 2.63, 2 at 2.65 and 3 at 2.68 Å), 5 Hf (1 at 3.06, 2 at 3.09 and 2 at 3.11 Å) and 1 Y at 3.17 Å [icosahedron]"}, "lowest_mixture_of_other_formulas": [{"formula": "HfAl2", "space_group": "P6_3/mmc", "share_of_atoms": 0.75, "formation_energy_eV_per_atom": -0.512, "structure_is_from": "the Materials Project"}, {"formula": "YAl2", "space_group": "Fd-3m", "share_of_atoms": 0.25, "formation_energy_eV_per_atom": -0.581, "structure_is_from": "the Materials Project"}], "energy_above_that_mixture_meV_per_atom": 30}, "structure": {"cell": {"a": 5.322, "c": 26.162}, "sites": [["Y", "3a", 0, 0, 0], ["Hf", "3a", 0, 0, 0.1266], ["Hf", "3a", 0, 0, 0.5007], ["Hf", "3a", 0, 0, 0.6223], ["Al", "3a", 0, 0, 0.3121], ["Al", "3a", 0, 0, 0.8129], ["Al", "9b", 0.1662, 0.8338, 0.3979], ["Al", "9b", 0.1676, 0.8324, 0.8944]], "relaxed_in": "r²SCAN", "before_relaxation": {"source": "a calculated one from the Alexandria database", "space_group": "R3m", "cell": {"a": 5.346, "c": 26.253}, "sites": [["Y", "3a", 0, 0, 0], ["Hf", "3a", 0, 0, 0.1265], ["Hf", "3a", 0, 0, 0.5007], ["Hf", "3a", 0, 0, 0.6222], ["Al", "3a", 0, 0, 0.3121], ["Al", "3a", 0, 0, 0.8128], ["Al", "9b", 0.1663, 0.8337, 0.3977], ["Al", "9b", 0.1675, 0.8325, 0.8944]]}}, "notes_on_the_results": {"notes": ["No lower state came from starting with parallel or opposed spins."]}, "run_times": {"relaxation_and_ground_state": ["The learned potential PET-MAD, first guess at the structure, which DFT may not use (12 atoms): 13 s on 4 vCPUs (AMD EPYC).", "r²SCAN single point, 7 runs (12 atoms): from 11 s (196 k-points, light settings) to 25 s (196 k-points, spin-polarised, light settings) on 4 vCPUs (AMD EPYC), summing to 2.3 min.", "r²SCAN single point, 3 runs (24 atoms, spin-polarised, light settings): from 20 s (98 k-points) to 36 s (100 k-points) on 16 vCPUs (AMD EPYC), summing to 86 s.", "r²SCAN relaxation (12 atoms, 196 k-points, 5 steps): 8 s on 16 vCPUs (AMD EPYC).", "r²SCAN single point with band energies (12 atoms, 242 k-points, bands at 150 k-points): 13 s on 16 vCPUs (AMD EPYC).", "r²SCAN single point with density of states (12 atoms, 108 k-points, 864-point k-mesh for the density of states): 10 s on 16 vCPUs (AMD EPYC).", "r²SCAN+SOC single point with density of states (12 atoms, 108 k-points, 864-point k-mesh for the density of states): 31 s on 16 vCPUs (AMD EPYC).", "Together these used 49 vCPU-minutes."]}}